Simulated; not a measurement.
{"formula": "Ta4Ni9Cu3", "space_group": "Pmm2", "property": "optical response and colour of a metal", "method": {"name": "r²SCAN", "program": "dft", "known_error": "In our tests on 21 metals, its reflectance near 633 nm missed the measured one by 4 percentage points in the median, but by 19 to 28 in copper, TiN and AuAl₂, and in an earlier test by 38 in VN."}, "notes": ["The spectrum is that of independent particles, without local fields or spin–orbit coupling. The free electrons' damping isn't calculated, but taken as 0.1 eV. The transitions between bands are smeared by 0.1 eV, and their lifetimes, which would smooth peaks and dips, are left out.", "A reflectance is a flat surface's at normal incidence, and the colour is that of its mirror reflection in daylight. They and ε are means over polarisations. The film is free-standing and has that mean ε, and the sunlight is AM1.5G. The sphere is far smaller than the wavelength, and a value for a range is a mean over photon energy.", "The lowest plasmon is taken as the first energy at which ε₁ rises through zero with an ε₂ under 2, or under 5 if that zero is sharp. The strongest peak of energy loss can lie far higher. Over 8 eV ε₁ often grazes zero, so the plasmon can be many eV wide, and another zero could have counted. Its energy hasn't been tested against measurement."], "structure": {"cell": {"a": 4.277, "b": 10.293, "c": 4.446}, "sites": [["Ta", "1a", 0, 0, 0], ["Ta", "1b", 0, 0.5, 0.0149], ["Ta", "2h", 0.5, 0.2451, 0.6862], ["Ni", "1c", 0.5, 0, 0.6708], ["Ni", "2g", 0, 0.1244, 0.513], ["Ni", "2g", 0, 0.3739, 0.5213], ["Ni", "2h", 0.5, 0.1231, 0.1841], ["Ni", "2h", 0.5, 0.3748, 0.1814], ["Cu", "1d", 0.5, 0.5, 0.6612], ["Cu", "2g", 0, 0.2502, 0.0395]], "relaxed_in": "r²SCAN", "starting_structure": "a calculated one from the Materials Project"}, "values": {"unscreened_plasma_energy_of_free_electrons_eV": 3.55, "least_unscreened_plasma_energy_over_polarisations_eV": 3.13, "polarisation_of_plasmon_and_onset": "along b", "lowest_plasmon_eV": 15.9, "interband_onset_eV": null, "reflectance_percent": {"450 nm": 56, "550 nm": 54, "633 nm": 54, "650 nm": 54}, "permittivity_at_633_nm": {"ε1": 9.2, "ε2": 26}, "interband_ε2": {"0.5 eV": 31, "0.75 eV": 29, "1 eV": 27, "1.25 eV": 28, "1.5 eV": 29, "2 eV": 25, "3 eV": 22, "5 eV": 11}, "colour_CIELAB": {"L*": 78, "a*": 0, "b*": -2, "C*": 2}, "sunlight_absorbed_by_an_opaque_piece_percent": 44, "daylight_through_a_10_nm_film_percent": 16, "width_of_hyperbolic_range_eV": 0.0, "absorption_of_a_small_sphere_in_water_um2_per_um3": {"400 to 700 nm": 9.4, "700 to 1350 nm": 3.8}, "mean_interband_ε2_from_800_to_2500_nm": 29}, "ground_state": {"method": "r²SCAN", "program": "dft", "energy_above_hull_meV_per_atom": 24, "magnetic_order": "none"}, "notes_on_the_results": {"notes": ["The free electrons' plasma energy is 3.55 eV (3.4 along a, 4.0 along b and 3.1 along c). The plasmon is given for light polarised along b, where the crystal conducts best. That polarisation's ε₁ first rises through zero at 0.84 eV, but with an ε₂ of 34 that is too damped to count as a plasmon. The lowest zero that is sharp, or has little loss, is the plasmon at 15.90 eV.", "For light polarised along b, the ε₂ of the transitions between bands is already over 1 at 0.3 eV, the lowest energy that is looked at, so no onset is given. A clear window, in which it stays under 1 just above the plasmon, is looked for only where the plasmon lies under 5 eV.", "At 633 nm, depending on the polarisation, it reflects 53% along a, 52% along b and 56% along c, a contrast of 4 points.", "The absorption of a small sphere of it in water has no strong, clear peak between 0.5 and 5 eV, but rises to 48 μm² per μm³ by 5 eV. The sphere's plasmon needs ε₁ near −3.5 and a small ε₂.", "From 2.79 eV to 3.45 eV, ε₁ is negative for one polarisation and positive for another, and that is the widest of several such stretches. But to count as hyperbolic it has to be larger in size than ε₂ in both, and no such range is 0.05 eV wide. Within that stretch it comes nearest at 3.16 eV, where ε is 2.8 + 19i along a, −2.3 + 21i along b and −4.0 + 21i along c."]}, "run_times": {"this_property": ["r²SCAN single point with independent-particle optics (16 atoms, 294 k-points, 147-point k-mesh for the optics, 268 bands, k·p interpolation between the k-points): 6.4 min on 4 vCPUs (Intel Xeon)."]}}